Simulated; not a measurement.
{"formula": "FeNbMoO6", "space_group": "P4_2nm", "property": "effective masses", "method": {"name": "r²SCAN+U without spin–orbit coupling or phonons, as the bare bands' conductivity masses, averaged over each edge's carriers at 300 K", "program": "The DFT code and BoltzTraP2 26.3.1"}, "notes": ["A carrier's mass is the harmonic mean over directions.", "The distance to the next band is the least at one k-point, among the states within 0.1 eV of the edge.", "The moments are held in their order, which a real crystal may have lost at 300 K. Another order, even of nearly the same energy, can halve or double a heavy mass.", "Values are capped at 50 mₑ. A heavier mass is only rough, and the interpolation's noise can make it far too light.", "These masses can depend strongly on the U, and with the same U two codes differed by a quarter in one of our tests. Real carriers in such a crystal may hop as small polarons, which are left out.", "The remaining notes are on the crystal's structure and ground state.", "The gap in r²SCAN+U may be too narrow, but a U on Mo or W can also open a gap in a crystal that is really a metal.", "r²SCAN+U can choose the wrong magnetic order, or give one to a crystal that really has none."], "caution": "Some of these results are doubtful; see the notes after them.", "structure": {"cell": {"a": 4.683, "c": 9.362}, "sites": [["Fe", "2a", 0, 0, 0], ["Nb", "2a", 0, 0, 0.3382], ["Mo", "2a", 0, 0, 0.6652], ["O", "4c", 0.1934, 0.1934, 0.497], ["O", "4c", 0.2077, 0.2077, 0.8201], ["O", "4c", 0.2151, 0.2151, 0.1766]], "relaxed_in": "r²SCAN+U (U = 2.5 eV on Fe and 2.7 eV on Mo)", "starting_structure": "a calculated one from the Alexandria database"}, "values": {"electron_mass_mₑ": 3.3, "electron_masses_by_direction_mₑ": {"in the ab plane": 2.4, "along c": 15}, "electron_density_of_states_mass_mₑ": 6.5, "effective_density_of_conduction_states_at_300_K_per_cm3": 4.2e+20, "distance_to_the_next_conduction_band_of_its_spin_eV": 0.0, "hole_mass_mₑ": 7.4, "hole_masses_by_direction_mₑ": {"in the ab plane": 5.0, "along c": "over 50"}, "hole_density_of_states_mass_mₑ": 19, "effective_density_of_valence_states_at_300_K_per_cm3": 2e+21, "distance_to_the_next_valence_band_of_its_spin_eV": 0.0}, "ground_state": {"method": "r²SCAN+U", "program": "dft", "energy_above_hull_meV_per_atom": 56, "magnetic_order": "antiferromagnetic"}, "notes_on_the_results": {"notes": ["Holes: 4.96 mₑ in the ab plane and over 450 along c, with a harmonic mean of 7.40. Their density-of-states mass, with all bands and valleys, is 18.8 mₑ. At the edge's own wavevector, the next band of its spin lies 0.01 eV lower. Among the states within 0.1 eV of the edge, that vertical distance falls to zero.", "The magnetic cell is twice as large as the crystal's primitive cell. That folds the bands, so the next band can be the same one, brought from another wavevector."], "on_the_method": {"known_error": "We have no test on magnets or on bands as narrow as its electrons' and holes', whose masses depend strongly on the functional and the U, and whose real carriers often hop as small polarons."}}, "run_times": {"this_property": ["r²SCAN+U single point with band energies, 6 runs (36 atoms, 100 k-points, spin-polarised): from 38 s (bands at 1 k-point) to 4.1 min (bands at 320 k-points) on 16 vCPUs, summing to 14 min.", "BoltzTraP2, band interpolation and Boltzmann transport (36 atoms, 12 bands, 228 irreducible k-points): 5 s on 4 vCPUs (AMD EPYC).", "Together these used 3.7 vCPU-hours."]}}